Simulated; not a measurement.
{"material": "amorphous Zr₀.₇P₀.₃O₁.₃₁N₀.₅₆ on monolayer WSe₂", "family": "amorphous insulators on monolayer channels", "design": {"channel": "WSe2", "host": "Zr", "guest": "P", "share": 0.3, "nitrogen": 0.3}, "what": "one periodic stack of amorphous Zr₀.₇P₀.₃O₁.₃₁N₀.₅₆ and monolayer WSe₂, with two interfaces", "formula": "W12Zr30H8N25O59P13Se24", "method": "A stack is periodic, with one perfect trigonal prismatic sheet of 12 formula units between the two faces of a film of the insulator. The film was melted and quenched alone by the learned potential PET-MAD, with every mass set to 25 u, and four hydrogens on each face, which extra anions balance (two H₂O in an oxide). Restraints kept it within 21 Å, the anions apart, and each hydrogen on an anion near its face. That potential, with D3's dispersion, laid the sheet on the film and set the stack's height. Then r²SCAN+rVV10 relaxed its atoms for up to about eight steps at Γ, and r²SCAN at one other k-point lined up the sheet and the film's middle by the potentials at their atoms. The insulator's edges are medians over 6 cells of the glass alone, which PET-MAD quenched and r²SCAN relaxed. They are from PBE0 with 1/ε∞ of exact exchange, in one snapshot of PET-MAD's zero-point and 300 K vibrations. The sheet is cut from the 2H crystal, as r²SCAN+rVV10 relaxes that. Its edges are the free sheet's in HSE06, each moved as spin–orbit coupling moves r²SCAN's. The code is our DFT code, but for the crystal, the spin–orbit shifts and the glass's ε∞, which are VASP's.", "check_against_measurements": {"summary": "This method failed its check, against 20 barriers for holes by photoemission on MoS₂ and WS₂ of one or more layers. A change of insulator was 1.31 eV off (root mean square), where 0.5 was allowed and predicting no change gives 1.28. The values were 1.0 eV off, and the worst, one each of TiO₂ and ZnO, 2.5 eV. Three changes of channel on silica were 0.95 eV off, against 0.57. Six conduction edges by internal photoemission were from 0.4 eV too low to 1.4 eV too high. These figures are from before hydrogen was tethered to the anions in the melt. The channel's gap, which the barrier for electrons subtracts, is unchecked, as are the density, the permittivity and the bonds.", "properties": {}}, "caveats": ["The barriers rest on the dipoles of the film's faces, which the potential and the assumed amount of hydrogen set, and the standard errors leave that out. The potential feels no long-range field, and nothing keeps a film unpolarised. So a stack's barriers are for the film's middle, between faces whose own can differ by 2 eV. An insulator that is grown on a sheet may meet it quite differently, and its screening of the sheet's gap isn't included.", "A stack has a gap if r²SCAN gives it over 0.3 eV at its one k-point. The others are averaged in, and the mean is unsound if they are the majority.", "By our own rule, a cell is partly crystallised if its cations' strongest Bragg peak is over half a perfect crystal's. Glassy ones have 0.15 to 0.4 of it, and some lie between.", "The hybrid's gaps of these glasses can miss those of real films by about 2 eV either way. Silica's is 9.9 eV against a measured 8.9 (Afanas'ev and Stesmans, 2000).", "The quick quench leaves defects in some films, such as molecules of water, or silicon with under four anions."], "this_stack": {"electron_barrier_ev": 1.036, "hole_barrier_ev": 1.685, "r2scan_gap_at_one_k_point_ev": 2.163}, "mean_of_all_stacks": {"electron_barrier_ev": 0.914, "hole_barrier_ev": 1.806, "percent_with_a_gap": 75.0}, "partly_crystallised": false, "strongest_bragg_peak_of_the_cations": 0.207, "closest_pair_across_without_hydrogen": {"atoms": "Se–O", "angstrom": 3.01}, "hydrogens_on_no_anion": 0, "oxygens_with_two_or_more_hydrogens": 1, "quench_ps": 14.7, "structure_from_learned_potential": {"lattice_angstrom": [[11.424, 0.0, 0.0], [-5.712, 9.894, 0.0], [0.0, 0.0, 25.954]], "sites_fractional": [["W", 0.1811, 0.6805, 0.0599], ["Se", 0.8481, 0.348, 0.9955], ["Se", 0.8465, 0.3454, 0.1235], ["W", 0.3465, 0.0144, 0.0598], ["Se", 0.0132, 0.6802, 0.9971], ["Se", 0.0144, 0.6802, 0.1244], ["W", 0.1809, 0.1816, 0.061], ["Se", 0.8482, 0.847, 0.9969], ["Se", 0.8475, 0.8477, 0.1249], ["W", 0.348, 0.5145, 0.0602], ["Se", 0.0142, 0.1803, 0.9965], ["Se", 0.0131, 0.1812, 0.1246], ["W", 0.5139, 0.8472, 0.0598], ["Se", 0.1817, 0.5144, 0.996], ["Se", 0.1812, 0.5147, 0.1239], ["W", 0.5142, 0.3492, 0.0599], ["Se", 0.1798, 0.0153, 0.997], ["Se", 0.1815, 0.0146, 0.1248], ["W", 0.6805, 0.6805, 0.0606], ["Se", 0.3464, 0.3471, 0.9961], ["Se", 0.348, 0.3487, 0.1247], ["W", 0.8469, 0.0138, 0.0604], ["Se", 0.5146, 0.6806, 0.996], ["Se", 0.5138, 0.6813, 0.1245], ["W", 0.6809, 0.1802, 0.0591], ["Se", 0.3468, 0.8475, 0.9956], ["Se", 0.3473, 0.8481, 0.1234], ["W", 0.8463, 0.5129, 0.0605], ["Se", 0.5133, 0.181, 0.9957], ["Se", 0.5151, 0.1824, 0.1224], ["W", 0.0145, 0.8481, 0.061], ["Se", 0.6813, 0.515, 0.996], ["Se", 0.6807, 0.514, 0.1246], ["W", 0.0145, 0.3478, 0.0601], ["Se", 0.6809, 0.0129, 0.9956], ["Se", 0.6799, 0.0143, 0.1238], ["O", 0.3981, 0.4457, 0.6824], ["O", 0.9153, 0.86, 0.6959], ["Zr", 0.5818, 0.9484, 0.4712], ["N", 0.9159, 0.3398, 0.4865], ["N", 0.3889, 0.1247, 0.8532], ["Zr", 0.7437, 0.4526, 0.6367], ["O", 0.7635, 0.9254, 0.6594], ["Zr", 0.4551, 0.484, 0.6047], ["O", 0.99, 0.2196, 0.2933], ["N", 0.614, 0.4045, 0.4782], ["Zr", 0.9443, 0.7355, 0.7544], ["N", 0.6817, 0.589, 0.3873], ["N", 0.644, 0.5619, 0.6427], ["O", 0.4968, 0.3978, 0.7778], ["N", 0.7657, 0.4174, 0.3691], ["O", 0.2306, 0.402, 0.2993], ["O", 0.753, 0.9796, 0.3371], ["Zr", 0.0041, 0.5604, 0.503], ["N", 0.5349, 0.0191, 0.678], ["O", 0.3204, 0.0064, 0.5294], ["N", 0.0584, 0.4408, 0.2418], ["O", 0.1721, 0.9317, 0.4525], ["O", 0.056, 0.4427, 0.3391], ["N", 0.8687, 0.6163, 0.4747], ["N", 0.805, 0.3487, 0.2748], ["P", 0.602, 0.8843, 0.3436], ["Zr", 0.7068, 0.8251, 0.8117], ["O", 0.9938, 0.3809, 0.7593], ["P", 0.0766, 0.3718, 0.2931], ["N", 0.1777, 0.209, 0.3683], ["Zr", 0.3454, 0.5868, 0.6949], ["Zr", 0.1073, 0.5404, 0.8074], ["N", 0.532, 0.8361, 0.8008], ["O", 0.6745, 0.805, 0.5756], ["O", 0.9203, 0.6592, 0.6206], ["Zr", 0.8149, 0.3893, 0.7522], ["O", 0.3891, 0.9248, 0.4509], ["N", 0.8002, 0.0831, 0.5023], ["Zr", 0.0998, 0.3349, 0.537], ["O", 0.9799, 0.982, 0.4114], ["O", 0.6436, 0.7962, 0.4807], ["Zr", 0.4286, 0.0496, 0.3058], ["Zr", 0.9586, 0.0782, 0.3521], ["O", 0.1783, 0.5091, 0.4911], ["O", 0.3478, 0.0372, 0.7572], ["P", 0.3756, 0.7533, 0.7846], ["P", 0.0802, 0.8802, 0.3067], ["O", 0.7882, 0.5455, 0.7185], ["Zr", 0.4692, 0.9987, 0.5888], ["O", 0.2278, 0.9658, 0.3264], ["O", 0.6672, 0.0379, 0.5891], ["O", 0.9576, 0.5799, 0.7919], ["O", 0.4548, 0.8468, 0.537], ["Zr", 0.3077, 0.6564, 0.5621], ["O", 0.9079, 0.443, 0.6672], ["P", 0.9193, 0.4459, 0.2354], ["P", 0.7391, 0.523, 0.51], ["O", 0.008, 0.9604, 0.3023], ["N", 0.2603, 0.7615, 0.8166], ["O", 0.3403, 0.0317, 0.6324], ["O", 0.0022, 0.7566, 0.3417], ["O", 0.4704, 0.6068, 0.5344], ["O", 0.2749, 0.7754, 0.6191], ["P", 0.8829, 0.9812, 0.7027], ["Zr", 0.595, 0.5855, 0.3234], ["O", 0.3079, 0.587, 0.7812], ["Zr", 0.9829, 0.2963, 0.6753], ["Zr", 0.5991, 0.5391, 0.7253], ["O", 0.0359, 0.5762, 0.4228], ["O", 0.0839, 0.8304, 0.2508], ["O", 0.4227, 0.6596, 0.6259], ["Zr", 0.563, 0.3709, 0.3993], ["O", 0.1498, 0.4996, 0.675], ["Zr", 0.0783, 0.426, 0.4169], ["O", 0.3814, 0.2114, 0.4406], ["N", 0.5559, 0.2407, 0.3244], ["P", 0.2776, 0.3627, 0.3548], ["N", 0.3788, 0.7853, 0.7228], ["O", 0.4133, 0.0426, 0.2316], ["O", 0.7488, 0.6877, 0.7837], ["Zr", 0.1583, 0.1064, 0.439], ["Zr", 0.4592, 0.2293, 0.5117], ["O", 0.7743, 0.196, 0.7004], ["Zr", 0.0773, 0.6302, 0.644], ["N", 0.4331, 0.4114, 0.3482], ["O", 0.6943, 0.1384, 0.4322], ["P", 0.6239, 0.7102, 0.5276], ["N", 0.7919, 0.4513, 0.5523], ["Zr", 0.5991, 0.8936, 0.7149], ["N", 0.6148, 0.2864, 0.7104], ["O", 0.798, 0.8977, 0.8782], ["O", 0.2424, 0.7273, 0.2458], ["Zr", 0.8178, 0.7605, 0.6162], ["O", 0.5589, 0.6942, 0.7211], ["O", 0.6814, 0.4866, 0.2855], ["Zr", 0.8346, 0.0275, 0.5777], ["P", 0.8402, 0.191, 0.4543], ["O", 0.2639, 0.4569, 0.3948], ["O", 0.5653, 0.7492, 0.3173], ["N", 0.7935, 0.9586, 0.7541], ["P", 0.2675, 0.9024, 0.4838], ["N", 0.9948, 0.1285, 0.69], ["O", 0.5202, 0.9414, 0.3172], ["O", 0.4322, 0.3202, 0.5702], ["O", 0.1381, 0.207, 0.4989], ["O", 0.1067, 0.7637, 0.7043], ["O", 0.5713, 0.1331, 0.5227], ["N", 0.702, 0.628, 0.5395], ["O", 0.16, 0.8721, 0.9013], ["O", 0.0583, 0.8839, 0.7993], ["O", 0.9393, 0.9299, 0.5816], ["O", 0.0897, 0.5531, 0.5739], ["O", 0.1907, 0.7579, 0.5069], ["P", 0.6363, 0.1816, 0.6762], ["N", 0.9398, 0.2435, 0.5937], ["Zr", 0.4992, 0.2292, 0.7876], ["O", 0.0726, 0.4639, 0.8763], ["Zr", 0.7681, 0.2444, 0.5538], ["O", 0.254, 0.4403, 0.5819], ["Zr", 0.3128, 0.925, 0.6936], ["P", 0.7042, 0.3716, 0.3116], ["O", 0.6919, 0.2969, 0.8092], ["N", 0.6498, 0.2396, 0.6186], ["N", 0.9465, 0.214, 0.4103], ["O", 0.5622, 0.8632, 0.4003], ["Zr", 0.2385, 0.934, 0.8309], ["Zr", 0.8801, 0.613, 0.3946], ["H", 0.3062, 0.764, 0.2178], ["H", 0.455, 0.112, 0.2058], ["H", 0.1415, 0.7877, 0.2472], ["H", 0.1935, 0.6284, 0.2422], ["H", 0.8903, 0.9278, 0.887], ["H", 0.0839, 0.7854, 0.9092], ["H", 0.0, 0.3843, 0.8916], ["H", 0.4085, 0.1545, 0.8905]]}, "structure_after_r2scan": {"lattice_angstrom": [[11.424, 0.0, 0.0], [-5.712, 9.894, 0.0], [0.0, 0.0, 25.954]], "sites_fractional": [["W", 0.2448, 0.6858, 0.0593], ["Se", 0.912, 0.3533, 0.9952], ["Se", 0.9114, 0.3521, 0.123], ["W", 0.4108, 0.0203, 0.0593], ["Se", 0.0784, 0.686, 0.9952], ["Se", 0.0786, 0.6865, 0.1241], ["W", 0.2453, 0.1864, 0.0596], ["Se", 0.9128, 0.8538, 0.9953], ["Se", 0.912, 0.8538, 0.1236], ["W", 0.4121, 0.5203, 0.0592], ["Se", 0.0792, 0.1868, 0.9949], ["Se", 0.0786, 0.187, 0.124], ["W", 0.5793, 0.8539, 0.0589], ["Se", 0.2458, 0.5203, 0.9947], ["Se", 0.2458, 0.5201, 0.1238], ["W", 0.5792, 0.3548, 0.059], ["Se", 0.2454, 0.0205, 0.995], ["Se", 0.2446, 0.0196, 0.1241], ["W", 0.7455, 0.6867, 0.0592], ["Se", 0.4115, 0.3531, 0.9949], ["Se", 0.4124, 0.3537, 0.1238], ["W", 0.9118, 0.0207, 0.0593], ["Se", 0.5787, 0.6868, 0.9947], ["Se", 0.5789, 0.6871, 0.1235], ["W", 0.7453, 0.185, 0.0588], ["Se", 0.4112, 0.8535, 0.9949], ["Se", 0.4121, 0.8534, 0.1233], ["W", 0.9118, 0.5203, 0.0596], ["Se", 0.5781, 0.1867, 0.9948], ["Se", 0.5801, 0.1883, 0.1225], ["W", 0.0793, 0.8535, 0.0594], ["Se", 0.746, 0.5207, 0.9947], ["Se", 0.7453, 0.5206, 0.1239], ["W", 0.0798, 0.3538, 0.0593], ["Se", 0.7455, 0.0197, 0.9942], ["Se", 0.7452, 0.0197, 0.1238], ["O", 0.3788, 0.4398, 0.6833], ["O", 0.8966, 0.857, 0.695], ["Zr", 0.5551, 0.9439, 0.4742], ["N", 0.8948, 0.3349, 0.4865], ["N", 0.3677, 0.1229, 0.8541], ["Zr", 0.7245, 0.4472, 0.6383], ["O", 0.7497, 0.928, 0.6591], ["Zr", 0.4345, 0.4777, 0.606], ["O", 0.9806, 0.2271, 0.2944], ["N", 0.5896, 0.3966, 0.4761], ["Zr", 0.9262, 0.7337, 0.7552], ["N", 0.699, 0.5547, 0.3732], ["N", 0.6237, 0.5551, 0.6434], ["O", 0.4805, 0.398, 0.7795], ["N", 0.749, 0.4708, 0.3663], ["O", 0.2224, 0.4031, 0.3046], ["O", 0.7393, 0.9712, 0.3353], ["Zr", 0.976, 0.5477, 0.5071], ["N", 0.5162, 0.0145, 0.6781], ["O", 0.2753, 0.9997, 0.5208], ["N", 0.0609, 0.4563, 0.2463], ["O", 0.1281, 0.8915, 0.4437], ["O", 0.0482, 0.4464, 0.3432], ["N", 0.845, 0.614, 0.4752], ["N", 0.8078, 0.3702, 0.2775], ["P", 0.5891, 0.8808, 0.345], ["Zr", 0.6967, 0.83, 0.8152], ["O", 0.9762, 0.3798, 0.7601], ["P", 0.0701, 0.3792, 0.2963], ["N", 0.1595, 0.2057, 0.3729], ["Zr", 0.3252, 0.58, 0.6969], ["Zr", 0.0891, 0.5388, 0.8093], ["N", 0.5155, 0.8285, 0.801], ["O", 0.6447, 0.7905, 0.5787], ["O", 0.8998, 0.654, 0.6218], ["Zr", 0.797, 0.3873, 0.7535], ["O", 0.3595, 0.9123, 0.4491], ["N", 0.7708, 0.0768, 0.4999], ["Zr", 0.0763, 0.3207, 0.5385], ["O", 0.9573, 0.9736, 0.4099], ["O", 0.6193, 0.7907, 0.4834], ["Zr", 0.4281, 0.0521, 0.3022], ["Zr", 0.943, 0.082, 0.3527], ["O", 0.1541, 0.5004, 0.4939], ["O", 0.3307, 0.0363, 0.7587], ["P", 0.3578, 0.7508, 0.7856], ["P", 0.08, 0.8973, 0.3016], ["O", 0.77, 0.5439, 0.719], ["Zr", 0.4398, 0.9781, 0.5922], ["O", 0.2296, 0.9833, 0.3202], ["O", 0.6393, 0.0229, 0.587], ["O", 0.9394, 0.5786, 0.7928], ["O", 0.4245, 0.8343, 0.5356], ["Zr", 0.2827, 0.6453, 0.5622], ["O", 0.8901, 0.4411, 0.6689], ["P", 0.9252, 0.4654, 0.2377], ["P", 0.7132, 0.5158, 0.5098], ["O", 0.0055, 0.9752, 0.3005], ["N", 0.2437, 0.7618, 0.8172], ["O", 0.3194, 0.0252, 0.6321], ["O", 0.0088, 0.7726, 0.3371], ["O", 0.442, 0.5973, 0.5346], ["O", 0.2584, 0.7723, 0.6183], ["P", 0.8666, 0.9802, 0.7032], ["Zr", 0.5714, 0.5714, 0.3227], ["O", 0.2891, 0.585, 0.7819], ["Zr", 0.9637, 0.291, 0.6769], ["Zr", 0.582, 0.5369, 0.7265], ["O", 0.0202, 0.575, 0.4245], ["O", 0.0805, 0.8496, 0.2452], ["O", 0.3937, 0.6451, 0.6258], ["Zr", 0.5346, 0.343, 0.4007], ["O", 0.1303, 0.4944, 0.6751], ["Zr", 0.0605, 0.4202, 0.4206], ["O", 0.3598, 0.1933, 0.4389], ["N", 0.5617, 0.2448, 0.3276], ["P", 0.2601, 0.3594, 0.3606], ["N", 0.3603, 0.7821, 0.7236], ["O", 0.4303, 0.0658, 0.2296], ["O", 0.7306, 0.689, 0.7838], ["Zr", 0.1367, 0.0897, 0.44], ["Zr", 0.4325, 0.2161, 0.5134], ["O", 0.7562, 0.192, 0.7027], ["Zr", 0.0571, 0.6258, 0.6462], ["N", 0.4179, 0.4059, 0.3552], ["O", 0.6675, 0.1463, 0.4333], ["P", 0.5961, 0.7004, 0.5294], ["N", 0.7673, 0.4436, 0.551], ["Zr", 0.5813, 0.8877, 0.7161], ["N", 0.5984, 0.2851, 0.7102], ["O", 0.7999, 0.9036, 0.8789], ["O", 0.2626, 0.77, 0.2466], ["Zr", 0.7955, 0.7548, 0.6197], ["O", 0.5405, 0.6905, 0.717], ["O", 0.6456, 0.475, 0.2782], ["Zr", 0.807, 0.0147, 0.5753], ["P", 0.8126, 0.1882, 0.4535], ["O", 0.2495, 0.4536, 0.4005], ["O", 0.5503, 0.738, 0.3243], ["N", 0.7753, 0.953, 0.7543], ["P", 0.2332, 0.8851, 0.4797], ["N", 0.9815, 0.1284, 0.693], ["O", 0.5079, 0.9334, 0.3154], ["O", 0.4156, 0.3145, 0.5706], ["O", 0.1157, 0.195, 0.4971], ["O", 0.0895, 0.7608, 0.7047], ["O", 0.5365, 0.1156, 0.5251], ["N", 0.6706, 0.6145, 0.5397], ["O", 0.1101, 0.8671, 0.8982], ["O", 0.0433, 0.8869, 0.7966], ["O", 0.9087, 0.9147, 0.5777], ["O", 0.0655, 0.5464, 0.5759], ["O", 0.1634, 0.7467, 0.5075], ["P", 0.6193, 0.1765, 0.6774], ["N", 0.9131, 0.2286, 0.5932], ["Zr", 0.4809, 0.2283, 0.7893], ["O", 0.0579, 0.4668, 0.8781], ["Zr", 0.741, 0.2332, 0.5545], ["O", 0.2274, 0.4226, 0.5828], ["Zr", 0.2941, 0.924, 0.6964], ["P", 0.6925, 0.3818, 0.3069], ["O", 0.6735, 0.2958, 0.8102], ["N", 0.6391, 0.2357, 0.6199], ["N", 0.9172, 0.2114, 0.4085], ["O", 0.5527, 0.8698, 0.4016], ["Zr", 0.2175, 0.9323, 0.8337], ["Zr", 0.9118, 0.6583, 0.4018], ["H", 0.3104, 0.7929, 0.2141], ["H", 0.4735, 0.1251, 0.2004], ["H", 0.141, 0.8109, 0.2407], ["H", 0.2143, 0.6715, 0.2486], ["H", 0.895, 0.9514, 0.8863], ["H", 0.0204, 0.792, 0.9019], ["H", 0.984, 0.4011, 0.8986], ["H", 0.3822, 0.1625, 0.8902]]}, "definitions": "The barrier for holes is the channel's valence edge less the insulator's, and that for electrons is the insulator's conduction edge less the channel's. By our own rule, the glass's valence edge passes over one filled level for every 20 anions, which in oxides usually puts it 0.2 to 0.7 eV under the highest, and with nitrogen can put it further. Its conduction edge passes over up to as many empty levels that are spread over fewer than ten atoms.", "run_times": ["r²SCAN and HSE06 on the channel in our DFT code, 2 runs (3 to 12 atoms): 24 to 45 s each on 16 vCPUs (AMD EPYC, Intel Xeon).", "melt, quench and vibrations of the glass with PET-MAD, 6 runs (106 atoms): 2,125 to 3,042 s each on 4 vCPUs (AMD EPYC).", "r²SCAN relaxation of the glass in our DFT code, 6 runs (106 atoms): 198 to 1,381 s each on 16 vCPUs (AMD EPYC, Intel Xeon).", "levels of the glass in our DFT code, once with HSE06 and twice with dielectric-dependent PBE0, 6 runs (106 atoms): 187 to 373 s each on 16 vCPUs (AMD EPYC).", "melt and quench of the film with PET-MAD, 16 runs (135 atoms): 894 to 3,313 s each on 4 vCPUs (AMD EPYC, Intel Xeon).", "relaxation of the sheet on the film with PET-MAD and D3, 16 runs (171 atoms): 545 to 846 s each on 4 vCPUs (AMD EPYC).", "r²SCAN+rVV10 relaxation of the stack in our DFT code, 16 runs (171 atoms): 83 to 213 s each on 16 vCPUs (AMD EPYC, Intel Xeon)."]}